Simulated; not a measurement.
{"material": "amorphous Hf₀.₆Mg₀.₄O₁.₆ on GaN", "family": "amorphous insulators on GaN and silicon carbide", "design": {"channel": "GaN", "host": "Hf", "guest": "Mg", "share": 0.4, "nitrogen": 0}, "what": "one cell of amorphous Hf₀.₆Mg₀.₄O₁.₆", "formula": "Hf24Mg16O64", "method": "Quenched from the melt with the learned potential PET-MAD, which also gave the vibrations, and relaxed with its cell in r²SCAN (our DFT code). The gap with vibrations is from one snapshot, so its difference from the gap at rest is noisy. A gap is at Γ. It passes over one filled level for every 20 anions, and up to as many empty ones that are spread over fewer than ten atoms. The optical permittivity is from r²SCAN in VASP.", "check_against_measurements": {"summary": "Barriers for holes were compared with 18 photoemission values from three groups, mostly of simple oxides on GaN. A change of insulator within one group's values was 0.63 eV off, against 1.03 eV for predicting no change, but among the metal oxides alone it was hardly better than predicting no change. Barriers for electrons failed the same check (1.6 eV off, no better than no change), and oxynitrides, the interface's own dipole and the other properties are unchecked.", "properties": {"barrier for holes": {"bar": "missed, with an error in a change of 0.63 eV, where 0.5 was allowed and predicting no change gives 1.03", "least_change_taken_as_resolved": "0.65 eV"}}, "failed": {"barrier for electrons": "an error in a change of 1.63 eV, against a bar of 0.50 and 1.60 for predicting no change"}}, "known_limit": "Against 12 measured cases on GaN and SiC, ten of this method's conduction edges were within about 0.8 eV, as often high as low. MgO's was about 3 eV too low, and that of an oxide of Al and Ti 1.5 eV too high. So a change in the barrier for electrons between insulators was no better than predicting none.", "caveats": ["By our own rule, a cell is partly crystallised if its cations' strongest Bragg peak is over half a perfect crystal's. Glassy ones have 0.15 to 0.4 of it, and some lie between.", "The hybrid's gaps of these glasses can miss those of real films by about 2 eV either way. Silica's is 9.9 eV against a measured 8.9 (Afanas'ev and Stesmans, 2000), and MgO's barriers on GaN are 2.3 eV for holes and 0.1 for electrons, against a measured 1.2 and 2.8 (Supardan and colleagues, 2019)."], "quench_ps": 15.0, "partly_crystallised": false, "density_g_cm3": 7.446, "optical_permittivity_zz": 3.707, "gap_ev": {"r2scan": 4.624, "hse06": 5.696, "dielectric_dependent_pbe0": 6.638, "dielectric_dependent_pbe0_with_vibrations": 6.282}, "cations": {"Hf": {"anions_around": 6.458, "median_bond_angstrom": 2.098}, "Mg": {"anions_around": 5.188, "median_bond_angstrom": 2.043}}, "largest_force_left_ev_angstrom": 0.043, "structure_from_learned_potential": {"lattice_angstrom": [[10.917, 0.0, 0.0], [0.0, 10.917, 0.0], [0.0, 0.0, 10.917]], "sites_fractional": [["O", 0.4058, 0.6935, 0.1544], ["O", 0.763, 0.6219, 0.2135], ["O", 0.9253, 0.9602, 0.423], ["O", 0.278, 0.9525, 0.7513], ["O", 0.4502, 0.5728, 0.551], ["O", 0.3136, 0.5311, 0.0011], ["Mg", 0.2159, 0.0275, 0.1808], ["Mg", 0.329, 0.9451, 0.9448], ["Hf", 0.8205, 0.9117, 0.5863], ["O", 0.1573, 0.9803, 0.347], ["Hf", 0.4643, 0.1612, 0.0263], ["O", 0.4547, 0.0637, 0.8684], ["O", 0.6702, 0.2147, 0.7725], ["Mg", 0.0617, 0.8224, 0.9698], ["Mg", 0.0946, 0.969, 0.7025], ["O", 0.671, 0.3332, 0.24], ["Hf", 0.3958, 0.6581, 0.4011], ["Mg", 0.2925, 0.9785, 0.4791], ["O", 0.372, 0.7788, 0.8977], ["O", 0.5486, 0.5482, 0.3424], ["Hf", 0.0698, 0.3259, 0.7321], ["Hf", 0.0769, 0.8129, 0.4004], ["Hf", 0.585, 0.4406, 0.4926], ["O", 0.8351, 0.0064, 0.1583], ["O", 0.577, 0.5246, 0.0889], ["O", 0.7225, 0.5183, 0.7658], ["Hf", 0.7891, 0.8966, 0.2984], ["O", 0.6391, 0.7445, 0.9405], ["O", 0.7171, 0.3623, 0.9542], ["O", 0.214, 0.7076, 0.3341], ["Hf", 0.6623, 0.691, 0.7691], ["O", 0.3665, 0.8168, 0.5241], ["O", 0.8969, 0.2781, 0.804], ["O", 0.5364, 0.7992, 0.6876], ["Mg", 0.3021, 0.3182, 0.3302], ["O", 0.1273, 0.1801, 0.133], ["Hf", 0.754, 0.8982, 0.0107], ["O", 0.116, 0.1363, 0.7786], ["O", 0.393, 0.0124, 0.1184], ["Hf", 0.9355, 0.6445, 0.1381], ["O", 0.1268, 0.8459, 0.5718], ["O", 0.6529, 0.8558, 0.1648], ["O", 0.441, 0.0288, 0.3924], ["Mg", 0.5941, 0.6785, 0.2204], ["Hf", 0.3096, 0.145, 0.7434], ["Hf", 0.5889, 0.3887, 0.8157], ["Hf", 0.2454, 0.5998, 0.1711], ["O", 0.4746, 0.3027, 0.4031], ["O", 0.9178, 0.0548, 0.9449], ["O", 0.673, 0.0509, 0.3376], ["Mg", 0.3628, 0.4855, 0.6848], ["O", 0.2565, 0.3319, 0.7136], ["Hf", 0.0597, 0.6762, 0.6737], ["Mg", 0.4984, 0.4153, 0.2283], ["O", 0.0565, 0.8075, 0.7957], ["O", 0.8931, 0.7852, 0.0217], ["O", 0.7558, 0.5018, 0.488], ["O", 0.5145, 0.7861, 0.3472], ["O", 0.1359, 0.2609, 0.3629], ["O", 0.5133, 0.3751, 0.6528], ["O", 0.012, 0.5053, 0.7392], ["O", 0.0997, 0.3277, 0.9246], ["Hf", 0.3478, 0.7865, 0.707], ["Hf", 0.5535, 0.1475, 0.4764], ["O", 0.38, 0.2873, 0.1533], ["O", 0.2792, 0.1722, 0.9418], ["O", 0.8747, 0.2662, 0.0992], ["Mg", 0.8157, 0.2075, 0.6489], ["O", 0.2408, 0.6341, 0.6866], ["Hf", 0.2636, 0.3525, 0.0092], ["Mg", 0.5005, 0.9374, 0.2473], ["O", 0.6632, 0.0037, 0.5863], ["Mg", 0.8297, 0.6372, 0.4053], ["O", 0.159, 0.4296, 0.1495], ["O", 0.4508, 0.3258, 0.9238], ["O", 0.9789, 0.6807, 0.5057], ["O", 0.646, 0.1425, 0.0655], ["Mg", 0.8533, 0.3603, 0.4438], ["O", 0.9763, 0.2815, 0.5669], ["O", 0.9058, 0.2143, 0.3371], ["Hf", 0.0266, 0.3142, 0.217], ["O", 0.8858, 0.5258, 0.0124], ["Mg", 0.5849, 0.0491, 0.7485], ["O", 0.9313, 0.7691, 0.2843], ["O", 0.811, 0.7759, 0.7074], ["O", 0.1083, 0.6949, 0.0946], ["O", 0.9306, 0.0513, 0.6321], ["O", 0.159, 0.964, 0.014], ["Hf", 0.0434, 0.1285, 0.4654], ["Hf", 0.7604, 0.171, 0.2226], ["Mg", 0.5516, 0.8582, 0.5091], ["Hf", 0.0805, 0.1303, 0.9613], ["O", 0.7083, 0.0004, 0.8701], ["Hf", 0.7488, 0.4496, 0.1179], ["O", 0.7359, 0.8025, 0.4533], ["O", 0.3267, 0.4978, 0.3068], ["O", 0.4526, 0.1188, 0.6282], ["O", 0.4937, 0.5647, 0.8137], ["Mg", 0.8687, 0.4577, 0.8504], ["Hf", 0.4639, 0.6431, 0.9809], ["O", 0.7033, 0.2645, 0.5081], ["Hf", 0.7808, 0.1798, 0.9223], ["O", 0.1934, 0.1025, 0.5674], ["O", 0.9292, 0.4696, 0.2612]]}, "structure_after_r2scan": {"lattice_angstrom": [[10.816, 0.241, -0.002], [0.241, 10.599, 0.018], [-0.002, 0.018, 11.088]], "sites_fractional": [["O", 0.4065, 0.7083, 0.153], ["O", 0.7676, 0.6546, 0.2208], ["O", 0.9155, 0.9515, 0.4111], ["O", 0.276, 0.9512, 0.7489], ["O", 0.4409, 0.5788, 0.5519], ["O", 0.3139, 0.5356, 0.0114], ["Mg", 0.2261, 0.0411, 0.1898], ["Mg", 0.319, 0.9563, 0.9455], ["Hf", 0.8399, 0.9061, 0.5769], ["O", 0.1545, 0.9879, 0.3579], ["Hf", 0.4729, 0.1592, 0.0199], ["O", 0.4612, 0.0662, 0.8587], ["O", 0.6716, 0.2112, 0.7668], ["Mg", 0.0393, 0.8571, 0.9785], ["Mg", 0.0871, 0.9762, 0.7164], ["O", 0.6712, 0.3111, 0.2265], ["Hf", 0.3941, 0.6659, 0.4003], ["Mg", 0.3035, 0.0005, 0.4795], ["O", 0.3726, 0.7875, 0.8981], ["O", 0.5506, 0.551, 0.3445], ["Hf", 0.0681, 0.3266, 0.7211], ["Hf", 0.0742, 0.8104, 0.4084], ["Hf", 0.5819, 0.4417, 0.4987], ["O", 0.8445, 0.9746, 0.1626], ["O", 0.5791, 0.5304, 0.0974], ["O", 0.728, 0.5099, 0.7807], ["Hf", 0.7822, 0.8543, 0.2882], ["O", 0.639, 0.7418, 0.9384], ["O", 0.7122, 0.3448, 0.9664], ["O", 0.2216, 0.7198, 0.3332], ["Hf", 0.6795, 0.6907, 0.7721], ["O", 0.3533, 0.8256, 0.5291], ["O", 0.9016, 0.2705, 0.8081], ["O", 0.5462, 0.7911, 0.6856], ["Mg", 0.3121, 0.3019, 0.331], ["O", 0.1559, 0.2163, 0.1268], ["Hf", 0.7412, 0.8936, 0.0099], ["O", 0.1154, 0.142, 0.7886], ["O", 0.3972, 0.0161, 0.1088], ["Hf", 0.9516, 0.6367, 0.1352], ["O", 0.057, 0.8618, 0.5832], ["O", 0.6372, 0.8568, 0.158], ["O", 0.4152, 0.0717, 0.3626], ["Mg", 0.586, 0.682, 0.2193], ["Hf", 0.3108, 0.1432, 0.7389], ["Hf", 0.5874, 0.3888, 0.8199], ["Hf", 0.245, 0.6165, 0.1708], ["O", 0.4801, 0.3111, 0.4046], ["O", 0.9277, 0.0379, 0.9405], ["O", 0.6649, 0.0405, 0.3262], ["Mg", 0.3557, 0.4856, 0.6835], ["O", 0.2538, 0.3328, 0.7022], ["Hf", 0.0449, 0.6827, 0.6867], ["Mg", 0.4973, 0.4132, 0.2341], ["O", 0.0628, 0.8146, 0.8108], ["O", 0.8835, 0.7723, 0.0189], ["O", 0.7524, 0.5011, 0.4994], ["O", 0.515, 0.7991, 0.3548], ["O", 0.1377, 0.2616, 0.363], ["O", 0.5131, 0.3762, 0.6583], ["O", 0.0046, 0.5074, 0.7462], ["O", 0.1005, 0.347, 0.9203], ["Hf", 0.3544, 0.7794, 0.7099], ["Hf", 0.5574, 0.14, 0.4642], ["O", 0.3892, 0.2867, 0.1506], ["O", 0.2812, 0.175, 0.9371], ["O", 0.9035, 0.2378, 0.096], ["Mg", 0.8133, 0.2213, 0.6462], ["O", 0.2343, 0.6404, 0.6915], ["Hf", 0.2597, 0.354, 0.0141], ["Mg", 0.5021, 0.9528, 0.247], ["O", 0.6669, 0.994, 0.5737], ["Mg", 0.8507, 0.6171, 0.4107], ["O", 0.1149, 0.4739, 0.1548], ["O", 0.4462, 0.331, 0.9231], ["O", 0.0061, 0.6548, 0.5034], ["O", 0.6612, 0.1089, 0.0535], ["Mg", 0.8442, 0.3542, 0.4345], ["O", 0.9714, 0.2934, 0.5627], ["O", 0.9086, 0.2037, 0.3351], ["Hf", 0.028, 0.3196, 0.2252], ["O", 0.8815, 0.5126, 0.0246], ["Mg", 0.5888, 0.0413, 0.7351], ["O", 0.9515, 0.7486, 0.2894], ["O", 0.834, 0.758, 0.6997], ["O", 0.1082, 0.7221, 0.0948], ["O", 0.9213, 0.0659, 0.6221], ["O", 0.1553, 0.9851, 0.0295], ["Hf", 0.0393, 0.1213, 0.4661], ["Hf", 0.7767, 0.1462, 0.2164], ["Mg", 0.5745, 0.838, 0.5161], ["Hf", 0.0719, 0.1517, 0.9686], ["O", 0.7177, 0.9826, 0.8515], ["Hf", 0.7443, 0.4456, 0.1235], ["O", 0.749, 0.7851, 0.4576], ["O", 0.3268, 0.4968, 0.2974], ["O", 0.4474, 0.1046, 0.611], ["O", 0.4906, 0.57, 0.8146], ["Mg", 0.8796, 0.4488, 0.8654], ["Hf", 0.4624, 0.6484, 0.9816], ["O", 0.699, 0.2607, 0.504], ["Hf", 0.783, 0.1631, 0.9101], ["O", 0.1866, 0.1077, 0.5757], ["O", 0.8949, 0.4562, 0.275]]}, "run_times": ["r²SCAN and HSE06 on the channel's crystal in our DFT code (4 atoms): 11 s on 16 vCPUs (Intel Xeon).", "melt, quench and vibrations of the glass with PET-MAD, 6 runs (104 atoms): 1,534 to 2,556 s each on 4 vCPUs (AMD EPYC).", "r²SCAN relaxation of the glass in our DFT code, 6 runs (104 atoms): 89 to 651 s each on 16 vCPUs (AMD EPYC, Intel Xeon).", "levels of the glass in our DFT code, once with HSE06 and twice with dielectric-dependent PBE0, 6 runs (104 atoms): 507 to 1,567 s each on 16 vCPUs (AMD EPYC, Intel Xeon).", "melt and quench of the insulator on the channel with PET-MAD, 10 runs (294 atoms): 1,139 to 3,382 s each on 16 vCPUs (AMD EPYC).", "r²SCAN relaxation of the stack in our DFT code, 10 runs (384 atoms): 464 to 946 s each on 16 vCPUs (AMD EPYC, Intel Xeon)."]}